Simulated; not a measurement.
{"formula": "Cu9Ga4", "space_group": "P-43m", "property": "dilute substitutional solute", "of": {"solute": "Mn"}, "method": {"name": "r²SCAN supercell, relaxed in a fixed cell and corrected for its strain", "program": "dft", "known_error": "In pure non-magnetic metals, plain r²SCAN missed 22 measured heats of solution by 0.13 eV on average and up to 0.5, 32 changes of volume by 0.6 Å³ and up to 3.8, with transition metals' the worst, and 18 bindings with a vacancy by 0.07 eV and up to 0.2, and all three heats at saturation were 0.3 to 0.7 eV too high; no compound was checked."}, "notes": ["An element's sites are numbered in the order in which the structure lists them."], "structure": {"cell": {"a": 8.651}, "sites": [["Cu", "4e", 0.1047, 0.1047, 0.1047], ["Cu", "4e", 0.33, 0.33, 0.33], ["Cu", "4e", 0.826, 0.826, 0.826], ["Cu", "6f", 0.3554, 0, 0], ["Cu", "6g", 0.1444, 0.5, 0.5], ["Cu", "12i", 0.183, 0.183, 0.5299], ["Ga", "4e", 0.6227, 0.6227, 0.6227], ["Ga", "12i", 0.3091, 0.3091, 0.0343]], "relaxed_in": "r²SCAN", "starting_structure": "a calculated one from the Materials Project"}, "values": {"replaces": "Cu", "site": ["Cu", "6f", 0.3554, 0, 0], "heat_of_solution_from_its_element_eV": 0.02, "chemical_potential_of_the_replaced_atom_for_that_heat_from_its_element_eV": -0.11, "heat_of_solution_at_saturation_eV": 0.33, "change_of_volume_Å3_per_solute_atom": 3.9, "solute_moment_μB": 3.8}, "ground_state": {"method": "r²SCAN", "program": "dft", "energy_above_hull_meV_per_atom": 0, "magnetic_order": "none"}, "notes_on_the_results": {"notes": ["One atom of Mn took the place of one of Cu or Ga in a supercell of 104 atoms that repeats every 12.2 Å, and the atoms were relaxed in the fixed cell. Each of eight unlike sites was calculated.", "Its heat of solution on Cu4 is 0.02 eV, counted from antiferromagnetic δ-Mn (space group Im-3m, lower in r²SCAN than its usual form). That is for the growth of the host that favours the solute most, with a chemical potential, counted from the element at 0 K, of −0.11 eV for Cu, in equilibrium with solid Cu₁₀Ga₇ (structure by analogy). The heat would be 0.05 eV on Cu6, 0.05 eV on Cu1, 0.08 eV on Cu5, 0.15 eV on Ga1, 0.15 eV on Ga2, 0.25 eV on Cu3 and 0.27 eV on Cu2, in the growth that favours each. So those differences needn't be site preferences. The Mn prefers the site of Cu4 to that of Ga1 by 0.27 eV where the host is grown poorest in Cu, and the site of Cu4 to that of Ga1 by 0.07 eV where it is poorest in Ga. At saturation the heat on Cu4 is 0.33 eV, with chemical potentials, counted from the elements at 0 K, of −0.30 eV for Mn and −0.09 eV for Cu, in equilibrium with solid MnCuGa from Alexandria and solid Mn₂Cu₃Ga from the Materials Project. That heat depends on how stable solid MnCuGa really is, for which only a predicted structure was used. The higher the heat at saturation, the less dissolves.", "With the Mn on Cu4, relaxing moves the nearest atoms: 9 Cu by 0.02 Å outwards on average; 4 Ga by 0.05 Å outwards. The Mn stays on the site, and as nearest neighbours has 9 Cu at 2.50 to 2.72 Å and 4 Ga at 2.77 Å. By the cell's stress and the host's bulk modulus, each atom of Mn would swell the crystal by 3.9 Å³, or 32% of a mean atom's volume. The Mn has a moment of 3.81 μB. A real solute's may fluctuate or be screened, which this calculation can't show, and its size and heat depend on it. The cell has a net moment of 4.41 μB, along the solute's.", "On Cu6 the Mn would change the volume by +4.0 Å³, has a moment of 3.74 μB, and has 6 Cu at 2.46 to 2.84 Å and 5 Ga at 2.64 to 2.68 Å. On Cu1 it would change the volume by +3.8 Å³, has a moment of 3.90 μB, and has 9 Cu at 2.56 to 2.64 Å and 3 Ga at 2.65 Å. On Cu5 it would change the volume by +3.9 Å³, has a moment of 3.59 μB, and has 7 Cu at 2.52 to 2.78 Å and 6 Ga at 2.58 to 2.80 Å. On Ga1 it would change the volume by +1.0 Å³, has a moment of 4.03 μB, and has 10 Cu at 2.57 to 2.88 Å and 3 Ga at 2.96 Å.", "No site between the atoms was calculated. Each cell was relaxed again after the Mn had been pushed 0.3 Å off its place, so that no symmetry could hold it. That gained no more than 0.02 eV. A lower form may still have been missed. Zero-point motion and the entropy of vibrations are left out."]}, "run_times": {"this_property": ["Choice of a supercell: 3 s on 16 vCPUs (Intel Xeon).", "r²SCAN single point, 17 runs: from 81 s (52 atoms, 250 k-points) to 22 min (104 atoms, 5×5×5 k-mesh, spin-polarised) on 16 vCPUs (Intel Xeon), summing to 2.3 h.", "r²SCAN single point, 2 runs (104 atoms, 5×5×5 k-mesh, spin-polarised): 15 to 20 min each on 32 vCPUs (Intel Xeon).", "r²SCAN relaxation in a fixed cell, 32 runs (104 atoms, 16 k-points): from 65 s (4 steps) to 15 min (spin-polarised, 5 steps) on 16 vCPUs (Intel Xeon), summing to 2.9 h.", "Together these used 102 vCPU-hours.", "Its runs, timed or not, include those on the perfect crystal, but not any shared ones behind its elements' energies and its competing phases."]}}